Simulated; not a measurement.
{"formula": "MgV2O2F6", "space_group": "P1", "property": "electronic permittivity and Born charges", "method": {"name": "HSE06 perturbation theory, with the ions held, on the structure from r²SCAN+U (U = 1 eV on V), in its magnetic order", "program": "dft", "known_error": "In our tests of HSE06 on 15 magnetic insulators, beside four in which it gave no value or didn't finish, the electronic permittivity was typically 6% from the measured one, and no crystal's mean error was much over 10%, except in two compounds of Eu, whose values were 20 and 51% too high."}, "notes": ["The indices and the reflectance, at normal incidence, hold well below the gap and above the vibrations, and the polarisability is by Clausius and Mossotti's relation. A single permittivity is a mean over directions, and the single index and the reflectance follow from the mean electronic permittivity. The principal indices are listed lowest first, and the birefringence is their spread.", "Tensors have x along a and y in the plane of a and b, and a Born tensor is that of the atom at its site's listed position, with a row for each direction of the field. An element's sites are numbered in the structure's order.", "The structure's stability wasn't tested in HSE06.", "The remaining notes are on the crystal's structure and ground state.", "In our tests on five chlorides and bromides, the gap in r²SCAN with a U was up to 1.5 eV too narrow. We have tested no fluoride, whose gap may be several eV too narrow.", "r²SCAN+U can choose the wrong magnetic order, or give one to a crystal that really has none.", "A U can give moments to a compound with one d electron that really has none, as it does the metal SrVO₃, and VO₂, whose ions really pair."], "caution": "Some of these results are doubtful; see the notes after them.", "values": {"electronic_permittivity": 2.65, "refractive_index": 1.63, "principal_refractive_indices": [1.479, 1.628, 1.76], "birefringence": 0.282, "reflectance_below_the_gap": 0.057, "electronic_polarisability_Å3_per_formula_unit": 12.7, "electronic_permittivity_tensor": [[3.1, -0.04, 0.02], [-0.04, 2.65, -0.01], [0.02, -0.01, 2.19]], "born_charges_e": [{"site": "Mg", "mean": 2.16, "tensor": [[1.9, 0.1, -0.06], [-0.02, 2.09, -0.07], [0, -0.01, 2.48]]}, {"site": "V1", "mean": 4.17, "tensor": [[4.93, -0.07, -0.06], [-0.6, 4.32, -0.36], [-0.17, 0.02, 3.25]]}, {"site": "V2", "mean": 4.08, "tensor": [[4.76, -0.3, 0.11], [0.27, 4.35, 0.22], [0.16, -0.12, 3.14]]}, {"site": "O1", "mean": -1.76, "tensor": [[-2.95, 1.87, -0.13], [1.23, -1.78, 0.09], [-0.09, 0.06, -0.55]]}, {"site": "O2", "mean": -1.73, "tensor": [[-2.94, -1.78, -0.02], [-1.19, -1.75, -0.03], [-0.07, -0.04, -0.52]]}, {"site": "F1", "mean": -1.07, "tensor": [[-0.65, 0.03, 0.07], [0.08, -0.87, 0.63], [-0.11, 0.45, -1.7]]}, {"site": "F2", "mean": -1.27, "tensor": [[-1.35, -0.73, 0.06], [-0.93, -1.78, 0.13], [0.04, 0.08, -0.69]]}, {"site": "F3", "mean": -1.01, "tensor": [[-0.65, -0.11, 0.02], [-0.09, -0.78, 0.3], [0.19, 0.21, -1.6]]}, {"site": "F4", "mean": -1.11, "tensor": [[-0.78, 0.18, 0.45], [0.26, -0.85, -0.58], [0.39, -0.41, -1.72]]}, {"site": "F5", "mean": -1.4, "tensor": [[-1.48, 0.89, -0.05], [1.18, -2.19, -0.06], [-0.02, -0.05, -0.54]]}, {"site": "F6", "mean": -1.04, "tensor": [[-0.79, -0.07, -0.41], [-0.18, -0.77, -0.27], [-0.33, -0.18, -1.56]]}]}, "structure": {"cell": {"a": 5.279, "b": 5.279, "c": 5.955, "alpha": 90.31, "beta": 64.75, "gamma": 88.13}, "sites": [["Mg", "1a", 0, 0, 0], ["V", "1a", 0.4322, 0.2797, 0.5536], ["V", "1a", 0.9186, 0.7265, 0.5587], ["O", "1a", 0.2083, 0.4686, 0.5047], ["O", "1a", 0.6855, 0.539, 0.5432], ["F", "1a", 0.1111, 0.8315, 0.2264], ["F", "1a", 0.218, 0.9677, 0.6163], ["F", "1a", 0.2441, 0.2865, 0.9076], ["F", "1a", 0.6629, 0.1695, 0.2228], ["F", "1a", 0.7104, 0.0454, 0.6263], ["F", "1a", 0.826, 0.7271, 0.9045]], "relaxed_in": "r²SCAN+U (U = 1 eV on V)", "starting_structure": "a calculated one from the Materials Project"}, "ground_state": {"method": "r²SCAN+U", "program": "dft", "energy_above_hull_meV_per_atom": 63, "magnetic_order": "ferromagnetic", "kind_of_order_is_decided_in_this_method": false}, "notes_on_the_results": {"notes": ["Where the gap without exact exchange is narrow or closed, as it is here, HSE06's electronic permittivity can be far off.", "The remaining notes are on the crystal's structure and ground state.", "The magnetic order is undecided, since the lowest states are too close to rank with confidence."]}, "run_times": {"this_property": ["HSE06 single point (11 atoms, 60 k-points, spin-polarised): 2.8 min on 16 vCPUs (Intel Xeon).", "HSE06 DFPT permittivity and Born charges with their ground state (11 atoms, 60 k-points, further k-points of its own for the field's response, spin-polarised): 2.6 min on 32 vCPUs (AMD EPYC).", "Together these used 2.1 vCPU-hours."]}}